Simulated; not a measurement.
{"formula": "Y3FeCo6Ni2", "space_group": "R-3m", "property": "magnetocrystalline anisotropy and orbital moments", "method": {"name": "r²SCAN with spin–orbit coupling, in the projected form, by second variation, summed by tetrahedra, without the spins' canting", "program": "dft", "known_error": "On 20 ferromagnetic metals in our tests, given their measured structures and orders, it had the measured easy direction for 16 and the anisotropy constant within a factor of two for 10, but another order can reverse its sign. r²SCAN has no unique form for spins that can tilt. On 60 random magnets with small cells, in the DFT code but with smearing, older PAW data and coarser k-meshes, the spin–orbit part in its multicollinear form, which we trust less, differed from the projected form's by a median of 21%, and had the other sign for 6."}, "notes": ["The anisotropy field is 2K/M, the magnetic hardness is √(K/μ₀M²), and the bound on the energy product is for a coercivity as large as that field.", "The anisotropy is for 0 K, and includes the dipolar energy. We haven't tested the orbital moments against measurements.", "An element's sites are numbered as they come in the structure.", "The remaining notes are on the crystal's structure and ground state.", "r²SCAN puts the magnetic metals Cr, Fe and Co too low in energy beside many of their compounds, so one that has been made can seem unstable, most of all where that element is among its competing phases.", "r²SCAN can give a metal moments that are too large, or that the real one lacks, and can choose the wrong order."], "structure": {"cell": {"a": 4.984, "c": 24.441}, "sites": [["Y", "3a", 0, 0, 0], ["Y", "6c", 0, 0, 0.1391], ["Fe", "3b", 0, 0, 0.5], ["Co", "18h", 0.1673, 0.8327, 0.2519], ["Ni", "6c", 0, 0, 0.3325]], "relaxed_in": "r²SCAN", "starting_structure": "a calculated one from the Open Quantum Materials Database"}, "values": {"anisotropy_constant_MJ_per_m3": 1.04, "anisotropy_energy_meV_per_magnetic_atom": 0.13, "easy_axis": "c", "direction_is_clear_of_the_k_point_error": true, "anisotropy_field_T": 3.5, "magnetic_hardness_parameter": 1.53, "bound_on_the_energy_product_kJ_per_m3": 110, "spin_magnetisation_T": 0.74, "orbital_moments_μB": {"spins along c": {"Y1": -0.009, "Y2": -0.014, "Fe": 0.056, "Co": 0.092, "Ni": 0.043}, "spins along a": {"Y1": -0.016, "Y2": -0.015, "Fe": 0.061, "Co": 0.087, "Ni": 0.047}}}, "ground_state": {"method": "r²SCAN", "program": "dft", "energy_above_hull_meV_per_atom": 88, "magnetic_order": "ferromagnetic"}, "notes_on_the_results": {"notes": ["Spin–orbit coupling is added to the collinear state by second variation. In r²SCAN the spin moments within atomic spheres are Y1 −0.22, Y2 −0.32, Fe 2.80, Co 1.74, Ni 0.52 μB. The magnetic atoms are taken to be those of Fe, Co and Ni.", "The easy axis is c. Spins at right angles to it, along a, cost 0.126 meV per magnetic atom more, so K = 1.04 MJ/m³, to within about 0.02 from the k-points and how they are summed.", "In meV per magnetic atom, the energy along a less that along c is made of +0.116 from spin–orbit coupling in second variation with smearing, +0.005 from removing the smearing and +0.004 from the dipolar fields between the atoms (without a sample's shape). Half the change in each element's spin–orbit energy is Y −0.001, Fe −0.022, Co +0.099, Ni +0.039. That splits what two elements cause together equally between them, and would add up to the first part if second order were exact.", "Orbital moments are means over a site's atoms, projected on orthogonalised (Löwdin) atomic orbitals, in second variation, and positive where parallel to the atom's spin.", "The dipolar part is summed over the spin density of the run without spin–orbit coupling. It leaves out each atom's field on itself, taking an atom to be all the points that lie nearest to it. With touching spheres as the atoms, it would be +0.005 meV per magnetic atom, in place of +0.004.", "In its projected form, r²SCAN sees the spin density only along the direction that is being tested, so a tilt of the spins away from that direction has no exchange field. Symmetry lets the spins cant when they lie along some of these directions. The projected form leaves out the energy of that canting, which can exceed the whole anisotropy, and reverse its sign.", "The finest k-mesh has 2,048 points. The directions' energies are summed on it by tetrahedra, which have no smearing but converge more slowly with the k-mesh. The density, the spin and orbital moments and the elements' shares have a Gaussian smearing of 0.1 eV. The PAW data and the cutoff, of 561 eV, are the defaults of the DFT code."]}, "run_times": {"this_property": ["r²SCAN single point (12 atoms, 256 k-points, spin-polarised): 29 s on 4 vCPUs (Intel Xeon).", "NumPy and SciPy, dipolar sum over the spin density: 6 s on 4 vCPUs (Intel Xeon).", "r²SCAN single point with force-theorem magnetic anisotropy, continued from the converged state (12 atoms, 256 k-points, 2,048-point k-mesh for the non-self-consistent bands, spin-polarised): 4.7 min on 4 vCPUs (Intel Xeon).", "Together these used 21 vCPU-minutes."]}}